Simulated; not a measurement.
{"formula": "Cr", "space_group": "Im-3m", "property": "relaxed structure and ground state", "method": {"name": "HSEsol", "program": "dft", "in_general": "The crystal is relaxed with density functional theory in a plane-wave PAW code, using HSEsol, a hybrid of PBEsol with a quarter of exact exchange at short range, with spin. DFT starts from a learned potential's guess (PET-MAD or PET-OMat) where that lies near the starting structure, and from the starting structure too where the guess goes far. A few collinear magnetic orders are tried wherever a moment survives, and the relaxation keeps the starting symmetry unless such an order lowers it. All this is at 0 K, for perfectly ordered crystals, without zero-point energy, spin–orbit coupling, a Hubbard U or long-range dispersion forces. Here r²SCAN relaxes each crystal first and searches its magnetic orders. HSEsol then relaxes it again on a coarser k-mesh, and its energy is corrected to the usual mesh by the change that r²SCAN shows between the two. In HSE06, where we tested it, that leaves an error of about 2 meV per atom in an insulator, and up to 20 in a metal. Where both functionals give a crystal no moments and a gap of over 0.15 eV, and r²SCAN shows that the coarser mesh displaces its structure, that is corrected in the same way.", "caveats": ["In a magnetic alloy or element, HSEsol has several states of the d orbitals, and one of lower symmetry may lie below this one. In our tests in HSE06 one did in four of eight such metals, by 0.04 to 0.21 eV per atom.", "HSEsol keeps HSE06's screening length, which HSE06's authors chose partly by its agreement with 13 solids' measured band gaps."]}, "notes": ["In a magnetic alloy or element, HSEsol has several states of the d orbitals, and one of lower symmetry may lie below this one. In our tests in HSE06 one did in four of eight such metals, by 0.04 to 0.21 eV per atom.", "HSEsol began from r²SCAN's result, and ran on a coarser k-mesh. Its energy is corrected to the usual mesh by the change that r²SCAN shows between the two, which in a metal leaves it uncertain by 5 to 20 meV per atom."], "values": {"volume_Å3_per_atom": 13.55, "density_g_per_cm3": 6.37, "formation_energy_eV_per_atom": 0.002, "band_gap_eV": 0.0, "magnetic_order": "antiferromagnetic", "net_spin_moment_μB_per_formula_unit": 0.0, "largest_atomic_spin_moment_μB": 3.06}, "structure": {"cell": {"a": 3.004}, "sites": [["Cr", "2a", 0, 0, 0]], "relaxed_in": "HSEsol", "starting_structure": "a measured one from the Crystallography Open Database", "before_relaxation": {"space_group": "Im-3m", "cell": {"a": 2.884}, "sites": [["Cr", "2a", 0, 0, 0]]}}, "measured": ["Measured at an unlisted temperature: a = 2.884 Å (National Bureau of Standards (U.S.), Circular 539, 5, 1955; COD 5000220). The relaxed volume is 13.0% larger."], "notes_on_the_results": {"notes": ["Relaxed Cr: space group Im-3m, 1 atom in the primitive cell, 13.55 Å³ per atom, 6.37 g/cm³", "Neighbours: Cr has 14 Cr (8 at 2.60 and 6 at 3.00 Å).", "Formation energy: 0.002 eV per atom, from antiferromagnetic bcc Cr (space group Im-3m).", "Magnetism: antiferromagnetic, with no net moment. Spins are opposed in all of the Cr–Cr pairs at 2.60 Å and in none at 3.00 Å. The spins form alternating (100) layers, 1.5 Å apart. The moments within atomic spheres, whose radii are about 0.4 of each atom's shortest bond and so grow with it, are Cr ±3.06 μB. This order is the lowest that a search in r²SCAN found from 12 collinear starts. In r²SCAN itself, the best order with opposed spins lies 260 meV per Cr below parallel spins.", "r²SCAN had relaxed the crystal to 12.99 Å³ per atom.", "Band gap (HSEsol): none, so it is a metal."]}, "run_times": {"this_calculation": ["r²SCAN single point, 18 runs: from 1 s (1 atom, 17×17×17 k-mesh, light settings) to 43 s (2 atoms, 2,916 k-points, spin-polarised, light settings) on 4 vCPUs (AMD EPYC), summing to 3.2 min.", "r²SCAN relaxation, 4 runs: from 5 s (1 atom, 20×20×20 k-mesh, 4 steps) to 32 s (2 atoms, 8,788 k-points, spin-polarised, 5 steps) on 4 vCPUs (AMD EPYC), summing to 71 s.", "HSEsol single point, 2 runs (2 atoms, 2,048 k-points, spin-polarised): 81 to 93 s each on 16 vCPUs (Intel Xeon).", "HSEsol relaxation (2 atoms, 2,048 k-points, spin-polarised, 5 steps): 4.1 min on 16 vCPUs (AMD EPYC).", "Together these used 2.2 vCPU-hours."]}}